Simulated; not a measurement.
{"formula": "BiCu3S3", "space_group": "P2_12_12_1", "property": "relaxed structure and ground state", "method": {"name": "vdW-DF2", "program": "VASP 6.6.1", "in_general": "The crystal is relaxed with density functional theory in VASP, a plane-wave PAW code, using vdW-DF2, a nonlocal van der Waals functional, with spin. DFT starts from a learned potential's guess (PET-MAD or PET-OMat) where that lies near the starting structure, and from the starting structure too where the guess goes far. A few collinear magnetic orders are tried wherever a moment survives, and the relaxation keeps the starting symmetry unless such an order lowers it. All this is at 0 K, for perfectly ordered crystals, without zero-point energy, spin–orbit coupling or a Hubbard U. VASP gives the energies, forces and stresses, and our own optimiser moves the atoms and the cell, with the stress corrected for the finite cutoff.", "caveats": ["Spin–orbit coupling, which is left out, may narrow or close this gap. In our tests on 266 insulators with bismuth, pooled over methods from PBE and r²SCAN to hybrids and G₀W₀, it took 0.45 eV off the gap in the median, and up to 1.7."]}, "values": {"volume_Å3_per_atom": 22.98, "density_g_per_cm3": 5.12, "formation_energy_eV_per_atom": -0.321, "band_gap_eV": 1.03, "least_direct_gap_eV": 1.04, "magnetic_order": "none"}, "structure": {"cell": {"a": 7.274, "b": 8.509, "c": 10.395}, "sites": [["Bi", "4a", 0.1482, 0.2198, 0.2906], ["Cu", "4a", 0.0209, 0.5638, 0.5373], ["Cu", "4a", 0.1402, 0.1022, 0.6659], ["Cu", "4a", 0.1759, 0.3282, 0.9051], ["S", "4a", 0.0402, 0.8017, 0.4231], ["S", "4a", 0.1113, 0.8396, 0.0534], ["S", "4a", 0.125, 0.5282, 0.7501]], "relaxed_in": "vdW-DF2", "starting_structure": "a measured one from the Crystallography Open Database", "before_relaxation": {"space_group": "P2_12_12_1", "cell": {"a": 6.716, "b": 7.723, "c": 10.395}, "sites": [["Bi", "4a", 0.1286, 0.1972, 0.256], ["Cu", "4a", 0.0263, 0.5573, 0.5356], ["Cu", "4a", 0.0784, 0.1904, 0.6047], ["Cu", "4a", 0.1376, 0.3518, 0.9017], ["S", "4a", 0.0862, 0.8214, 0.4305], ["S", "4a", 0.0922, 0.8177, 0.0633], ["S", "4a", 0.1092, 0.5542, 0.7462]]}}, "measured": ["The calculation began from the structure of COD 9007578 (Kocman and Nuffield, Acta Crystallographica B, 1973, doi:10.1107/S0567740873006953)."], "notes_on_the_results": {"notes": ["Relaxed BiCu₃S₃: space group P2_12_12_1, 28 atoms in the primitive cell, 22.98 Å³ per atom, 5.12 g/cm³", "Neighbours: Bi has 4 S (3 at 2.69 to 2.74 and 1 at 3.28 Å) and 1 Cu at 3.40 Å [BiS₄, all to one side, with angles of 86 to 174°; 1 more S at 3.90 Å]. Cu1 and Cu3 have 3 S at 2.34 to 2.39 Å and 2 Cu at 2.73 to 2.76 Å [CuS₃, with angles of 114, 118, 122 and 124°]. Cu2 has 2 S at 2.21 Å (171° apart), 3 Cu (1 at 3.15, 1 at 3.32 and 1 at 3.36 Å) and 1 Bi at 3.40 Å. S1 has 3 Cu (2 at 2.35 and 1 at 2.39 Å) and 1 Bi at 2.70 Å. S2 has 2 Cu at 2.21 and 2.34 Å (112° apart) and 2 Bi at 2.69 and 3.28 Å. S3 has 3 Cu (1 at 2.21, 1 at 2.36 and 1 at 2.37 Å) and 1 Bi at 2.74 Å.", "DFT ends in this structure both from the starting structure and from a learned potential's guess.", "Formation energy: −0.321 eV per atom, from rhombohedral Bi (space group R-3m), fcc Cu (space group Fm-3m) and orthorhombic S₈ (space group Fddd).", "Magnetism: no moments survive from a start with parallel spins.", "Band gap (vdW-DF2): 1.03 eV, indirect, from a point near k = (0.26, 0, 0.45) to Γ. The least direct gap is 1.04 eV, at Γ. Spin–orbit coupling, which is left out, may narrow or close this gap. In our tests on 266 insulators with bismuth, pooled over methods from PBE and r²SCAN to hybrids and G₀W₀, it took 0.45 eV off the gap in the median, and up to 1.7. Here k is in the reciprocal axes of the conventional cell."]}, "run_times": {"this_calculation": ["The learned potential PET-MAD, first guess at the structure, which DFT may not use (28 atoms): 15 s on 4 vCPUs (Intel Xeon).", "VASP, vdW-DF2 single point, 3 runs (28 atoms): from 2.4 min (12 k-points, spin-polarised, light settings) to 3.7 min (36 k-points) on 32 vCPUs, summing to 9.3 min.", "The learned potential PET-OMat, finite-difference Hessian to precondition DFT's relaxation, 4 runs (28 atoms): 12 to 17 s each on 4 vCPUs (AMD EPYC), summing to 56 s.", "VASP, vdW-DF2 relaxation, 4 runs (28 atoms): from 7.8 min (24 k-points, 3 steps) to 64 min (24 k-points, 21 steps) on 32 vCPUs, summing to 2.2 h.", "VASP, vdW-DF2 single point with band energies (28 atoms, 16 k-points, bands at 84 k-points): 13 min on 32 vCPUs (AMD EPYC).", "Together these used 82 vCPU-hours."]}}